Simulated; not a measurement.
{"formula": "C10H18I2O4Sn", "space_group": "C2/c", "property": "electric field gradients and quadrupole couplings", "method": {"name": "r²SCAN+rVV10", "program": "dft", "known_error": "In our tests on 74 crystals, 83 quadrupole couplings of various elements lay typically 10% from the measured ones, and within 25% four times in five, though small ones can be far off."}, "notes": ["The gradients are for atoms at rest. Vzz is the tensor's principal value of largest size. A coupling is the size of eQVzz/h, for the isotope's tabulated quadrupole moment Q (Stone, IAEA, INDC(NDS)-0833, 2021). A site's number counts its element's sites in the structure's order.", "Spin–orbit coupling is left out, which can move the gradients at and beside Sn and I. In our tests it moved some heavy elements' by next to nothing, and Bi's in Bi₂Se₃ by over half.", "Our tests had no ²H. Where water or a CH₃, NH₃ or NH₄ group turns, a measured coupling is an average, and can be far smaller.", "The remaining notes are on the crystal's structure and ground state.", "In a crystal of molecules, the gap in r²SCAN+rVV10 was typically 35 to 45% narrower than by G₀W₀ in our tests.", "With spin–orbit coupling a gap in r²SCAN+rVV10 is usually too narrow, so it needn't be nearer the real one than the gap without."], "caution": "Some of these results are doubtful; see the notes after them.", "structure": {"cell": {"a": 20.753, "b": 9.075, "c": 9.516, "beta": 115.86}, "sites": [["Sn", "4e", 0, 0.2061, 0.25], ["H", "8f", 0.0165, 0.1507, 0.5413], ["H", "8f", 0.0511, 0.3264, 0.5301], ["H", "8f", 0.0582, 0.3892, 0.9395], ["H", "8f", 0.1035, 0.237, 0.0516], ["H", "8f", 0.1435, 0.337, 0.8333], ["H", "8f", 0.2022, 0.2338, 0.6743], ["H", "8f", 0.2139, 0.4679, 0.9188], ["H", "8f", 0.2267, 0.1367, 0.2401], ["H", "8f", 0.2394, 0.2765, 0.1247], ["C", "8f", 0.0049, 0.2535, 0.4758], ["C", "8f", 0.0643, 0.3229, 0.0407], ["C", "8f", 0.0987, 0.4173, 0.1836], ["C", "8f", 0.1849, 0.3985, 0.8166], ["C", "8f", 0.2331, 0.2994, 0.7784], ["O", "8f", 0.082, 0.4128, 0.2928], ["O", "8f", 0.149, 0.4959, 0.6822], ["I", "8f", 0.119, 0.0111, 0.3565]], "relaxed_in": "r²SCAN+rVV10", "starting_structure": "a measured one from the Crystallography Open Database"}, "values": {"sites": {"Sn": {"Vzz_1e21_V_per_m2": -48.4, "asymmetry": 0.03}, "H1": {"Vzz_1e21_V_per_m2": 2.8, "asymmetry": 0.04, "isotope": "2H", "quadrupole_coupling_size_MHz": 0.193, "highest_NQR_line_MHz": 0.147}, "H2": {"Vzz_1e21_V_per_m2": 2.82, "asymmetry": 0.05, "isotope": "2H", "quadrupole_coupling_size_MHz": 0.195, "highest_NQR_line_MHz": 0.148}, "H3": {"Vzz_1e21_V_per_m2": 2.66, "asymmetry": 0.03, "isotope": "2H", "quadrupole_coupling_size_MHz": 0.184, "highest_NQR_line_MHz": 0.139}, "H4": {"Vzz_1e21_V_per_m2": 2.63, "asymmetry": 0.03, "isotope": "2H", "quadrupole_coupling_size_MHz": 0.182, "highest_NQR_line_MHz": 0.138}, "H5": {"Vzz_1e21_V_per_m2": 2.67, "asymmetry": 0.09, "isotope": "2H", "quadrupole_coupling_size_MHz": 0.184, "highest_NQR_line_MHz": 0.143}, "H6": {"Vzz_1e21_V_per_m2": 2.75, "asymmetry": 0.04, "isotope": "2H", "quadrupole_coupling_size_MHz": 0.19, "highest_NQR_line_MHz": 0.144}, "H7": {"Vzz_1e21_V_per_m2": 2.66, "asymmetry": 0.09, "isotope": "2H", "quadrupole_coupling_size_MHz": 0.184, "highest_NQR_line_MHz": 0.142}, "H8": {"Vzz_1e21_V_per_m2": 2.74, "asymmetry": 0.03, "isotope": "2H", "quadrupole_coupling_size_MHz": 0.189, "highest_NQR_line_MHz": 0.144}, "H9": {"Vzz_1e21_V_per_m2": 2.84, "asymmetry": 0.03, "isotope": "2H", "quadrupole_coupling_size_MHz": 0.196, "highest_NQR_line_MHz": 0.149}, "C1": {"Vzz_1e21_V_per_m2": 1.0, "asymmetry": 0.9}, "C2": {"Vzz_1e21_V_per_m2": 1.09, "asymmetry": 0.58}, "C3": {"Vzz_1e21_V_per_m2": 3.99, "asymmetry": 0.9}, "C4": {"Vzz_1e21_V_per_m2": 5.37, "asymmetry": 0.06}, "C5": {"Vzz_1e21_V_per_m2": 0.85, "asymmetry": 0.56}, "O1": {"Vzz_1e21_V_per_m2": -12.3, "asymmetry": 0.28, "isotope": "17O", "quadrupole_coupling_size_MHz": 7.62, "highest_NQR_line_MHz": 2.25}, "O2": {"Vzz_1e21_V_per_m2": 14.7, "asymmetry": 0.27, "isotope": "17O", "quadrupole_coupling_size_MHz": 9.09, "highest_NQR_line_MHz": 2.69}, "I": {"Vzz_1e21_V_per_m2": 45.0, "asymmetry": 0.12, "Vzz_axis": "towards a neighbouring Sn", "isotope": "127I", "quadrupole_coupling_size_MHz": 748, "highest_NQR_line_MHz": 224}}}, "ground_state": {"method": "r²SCAN+rVV10", "program": "dft", "energy_above_hull_meV_per_atom": 130, "magnetic_order": "none"}, "notes_on_the_results": {"notes": ["Among the atoms of I, Vzz lies along 2 different directions.", "By Löwdin's projections, I's p orbital along the axis of Vzz holds 1.58 electrons, and the two across it 1.93 each on average. These counts move charge from anions to cations, so they compare only between sites with like neighbours, and to about 0.03 electron. In our tests such counts followed large changes of a gradient, but not always those of about 10%.", "Where the asymmetry is near 1, Vzz's sign and axis say little."]}, "run_times": {"this_property": ["r²SCAN+rVV10 single point with electric field gradients (70 atoms, 48 k-points): 17 s on 16 vCPUs (AMD EPYC).", "r²SCAN+rVV10 single point (70 atoms, 48 k-points): 72 s on 16 vCPUs (Intel Xeon).", "Together these used 24 vCPU-minutes."]}}